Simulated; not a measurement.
{"formula": "Cs3KNa2I6", "space_group": "C2/m", "property": "relaxed structure and formation energy", "method": {"name": "r²SCAN+rVV10", "program": "our DFT code"}, "notes": ["A learned potential took the relaxation's first steps, and DFT finished it. No distortion of lower symmetry was looked for, except any that an order of spins or orbitals brings, so the crystal may be unstable against one.", "The values with spin–orbit coupling rest on a further run, with no atom moved. All the others leave it out. In our tests on six compounds, our DFT code and VASP differed by 0.01 eV per atom on average in the coupling's effect on the formation energy.", "The hull is built from a list of measured and predicted phases of these elements, in the same method. Most of those were relaxed by a learned potential and then loosely by DFT, which in a few left the potential's cell as it was.", "A label such as Cs1 counts that element's sites, in the structure's order.", "The formation energy is relative to bcc Cs, bcc K, bcc Na and solid I₂.", "Our list of phases has no other structure of this formula, so none was compared.", "The gap of a halide in r²SCAN+rVV10 is typically 25 to 35% too narrow, by our tests.", "With spin–orbit coupling a gap in r²SCAN+rVV10 is usually too narrow, so it needn't be nearer the real one than the gap without."], "structure": {"cell": {"a": 22.169, "b": 4.967, "c": 10.248, "beta": 105.82}, "sites": [["Cs", "2a", 0, 0, 0], ["Cs", "4i", 0.3371, 0, 0.6684], ["K", "2c", 0, 0, 0.5], ["Na", "4i", 0.3294, 0, 0.1613], ["I", "4i", 0.1636, 0, 0.6154], ["I", "4i", 0.1769, 0, 0.0583], ["I", "4i", 0.4842, 0, 0.2588]], "relaxed_in": "r²SCAN+rVV10", "before_relaxation": {"source": "a calculated one from the Alexandria database", "space_group": "C2/m", "cell": {"a": 22.564, "b": 5.13, "c": 10.379, "beta": 104.74}, "sites": [["Cs", "2a", 0, 0, 0], ["Cs", "4i", 0.3363, 0, 0.668], ["K", "2c", 0, 0, 0.5], ["Na", "4i", 0.33, 0, 0.1631], ["I", "4i", 0.1639, 0, 0.6135], ["I", "4i", 0.1773, 0, 0.059], ["I", "4i", 0.4855, 0, 0.2579]]}}, "values": {"formation_energy_eV_per_atom": -1.625, "energy_above_hull_meV_per_atom": 49, "cohesive_energy_eV_per_atom": 2.81, "band_gap_eV": 4.2, "gap_is_direct": true, "least_direct_gap_eV": 4.2, "density_g_per_cm3": 3.81, "volume_Å3_per_atom": 45.24, "magnetic_order": "none", "formation_energy_with_spin_orbit_eV_per_atom": -1.611, "band_gap_with_spin_orbit_eV": 3.9, "least_direct_gap_with_spin_orbit_eV": 3.9, "dimensions_of_bonding": 3, "is_polar": false, "nearest_neighbours_Å": {"Na–I": 3.26, "K–I": 3.45, "Cs–I": 3.72}, "neighbours": {"Cs1": "6 I (4 at 3.72 and 2 at 3.80 Å) [CsI₆ octahedron, angles 80 to 100°]", "Cs2": "6 I (1 at 3.74, 4 at 3.82 and 1 at 3.83 Å) [CsI₆ octahedron, angles 80 to 99°]", "K": "6 I (4 at 3.45 and 2 at 3.49 Å) [KI₆ octahedron, angles 82 to 98°]", "Na": "6 I at 3.26 to 3.35 Å [NaI₆ octahedron, angles 84 to 96°]", "I1": "2 Na at 3.35 Å, 1 K at 3.49 Å and 3 Cs (1 at 3.74 and 2 at 3.82 Å)", "I2": "3 Na (1 at 3.26 and 2 at 3.33 Å) and 3 Cs (1 at 3.80 and 2 at 3.82 Å)", "I3": "1 Na at 3.30 Å, 2 K at 3.45 Å and 3 Cs (2 at 3.72 and 1 at 3.83 Å)"}, "lowest_mixture_of_other_formulas": [{"formula": "CsI", "space_group": "Pm-3m", "share_of_atoms": 0.5, "formation_energy_eV_per_atom": -1.802, "structure_is_from": "the Materials Project"}, {"formula": "NaI", "space_group": "Fm-3m", "share_of_atoms": 0.333, "formation_energy_eV_per_atom": -1.472, "structure_is_from": "the Materials Project"}, {"formula": "KI", "space_group": "Fm-3m", "share_of_atoms": 0.167, "formation_energy_eV_per_atom": -1.693, "structure_is_from": "the Materials Project"}], "energy_above_that_mixture_meV_per_atom": 49}, "notes_on_the_results": {"notes": ["Through its 6 I, Na shares edges with 4 Na. That count leaves out Cs and K.", "No moments survive from a start with parallel spins.", "The band gap is direct, at Γ."], "on_the_method": {"known_error": "On compounds with a large volume per atom in our tests, it missed measured formation enthalpies by 0.06 eV per atom and volumes by 1.7% on average. Its competing phases and elements may have used any of our builds. Put on one zero, their energies agreed within 0.13 meV per atom in nine of ten, but about one magnetic run in fifty ended in another state."}}, "run_times": {"relaxation_and_ground_state": ["The learned potential PET-MAD, first guess at the structure, which DFT may not use (12 atoms): 10 s on 4 vCPUs (AMD EPYC).", "Our DFT code, r²SCAN+rVV10 single point, 2 runs (12 atoms): 24 s (15 k-points) and 32 s (20 k-points, spin-polarised) on 4 vCPUs (Intel Xeon).", "Our DFT code, r²SCAN+rVV10 relaxation, 2 runs (12 atoms): 17 s (80 k-points, 2 steps) and 36 s (20 k-points, 5 steps) on 16 vCPUs (Intel Xeon).", "Our DFT code, r²SCAN+rVV10 single point with band energies (12 atoms, 20 k-points, bands at 49 k-points): 8 s on 16 vCPUs (AMD EPYC).", "Our DFT code, r²SCAN+rVV10 single point with band energies (12 atoms, 20 k-points, bands at 5 k-points): 13 s on 4 vCPUs (Intel Xeon).", "Our DFT code, r²SCAN+rVV10+SOC single point with band energies, 2 runs (12 atoms, 15 k-points): 15 s (bands at 8 k-points) and 24 s (with a search for the band edges over many further k-points) on 16 vCPUs (Intel Xeon).", "Together these used 32 vCPU-minutes."]}}